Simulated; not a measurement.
{"formula": "Y5Ge2.25In0.75", "space_group": "P6_3/mcm", "property": "random alloy", "of": {"alloy": "Y5(Ge1-xInx)3", "x": 0.25}, "method": {"name": "r²SCAN on a special quasirandom cell of 64 atoms, at 0 K and without the entropy of mixing", "program": "The DFT code, and icet 4.0 for the arrangement", "known_error": "We have no test on such alloys, and in our tests on eight alloys of two metals, the mixing energy missed the measured or fitted one by 17 meV per atom on average, and by 48 in Cu–Au."}, "notes": ["Neither end member was found to have moments, and the cell was calculated without spin."], "values": {"mixing_energy_meV_per_atom": 8.6, "interaction_parameter_eV_per_shared_site": 0.123, "formation_energy_eV_per_atom": -0.82, "density_g_per_cm3": 5.49, "volume_Å3_per_atom": 26.25, "volume_above_vegards_law_percent": 0.2}, "structure": {"cell": {"a": 8.615, "c": 6.534}, "sites": [["Y", "4d", "1/3", "2/3", 0], ["Y", "6g", 0.2414, 0, 0.25], [{"Ge": 0.75, "In": 0.25}, "6g", 0.6045, 0, 0.25]], "relaxed_in": "r²SCAN", "starting_structure": "one between the relaxed Y5Ge3 and Y5In3, both begun in the structure of Y5Ge3, which is a calculated one from the Materials Project"}, "ground_state": {"method": "r²SCAN", "program": "dft", "energy_above_hull_meV_per_atom": 14}, "notes_on_the_results": {"notes": ["By a learned potential, Y5In3 would distort in this structure and gain 14 meV per atom. Its energy and volume leave that out, while the alloy's cell was free to distort, so the mixing energy may be too low, and the departure from Vegard's law may be the distortion's.", "Among measured and predicted phases the hull is of Y5Ge3 (P6_3/mcm), Y3In2 (I4/mcm) and Y2In (P6_3/mmc), and lies 5 meV per atom below the end members in this structure, from which the mixing energy is taken.", "The mixing energy takes the end members on the cell's own k-points, and would be 8.7 meV per atom with them on their usual meshes. In our tests on small cells of metals, the k-points left errors of up to 4 meV per atom in the mixing energy.", "The structure is the supercell's average, in Y5Ge3's symmetry, and the atoms lie up to 0.23 Å from its sites. A learned potential took the relaxation's first steps, and DFT finished it.", "The formation energy is relative to hcp Y (ferromagnetic in r²SCAN, unlike the real metal; the moments lower that metal by about 40 meV per Y atom), diamond Ge and tetragonal In."]}, "run_times": {"this_property": ["r²SCAN single point, 11 runs: from 9 s (16 atoms, 150 k-points, light settings) to 6.8 min (32 atoms, 75 k-points, spin-polarised, light settings) on 4 vCPUs, summing to 13 min.", "r²SCAN relaxation (16 atoms, 150 k-points, 4 steps): 14 s on 4 vCPUs (AMD EPYC 9R45).", "r²SCAN single point with band energies (16 atoms, 150 k-points, bands at 68 k-points): 26 s on 4 vCPUs (Intel Xeon 6975P-C).", "The learned potential PET-MAD, first guess at the structure, which DFT may not use (16 atoms): 14 s on 4 vCPUs (AMD EPYC).", "r²SCAN single point, 8 runs (16 atoms): from 13 s (96 k-points, light settings) to 59 s (96 k-points, spin-polarised, light settings) on 4 vCPUs (AMD EPYC), summing to 5.9 min.", "r²SCAN single point, 11 runs: from 12 s (16 atoms, 288 k-points) to 4.0 min (64 atoms, 72 k-points) on 16 vCPUs (AMD EPYC), summing to 11 min.", "r²SCAN relaxation, 2 runs: 12 s (16 atoms, 96 k-points, 4 steps) and 5.4 min (64 atoms, 32 k-points, 7 steps) on 16 vCPUs (AMD EPYC).", "r²SCAN single point with band energies (16 atoms, 150 k-points, bands at 68 k-points): 15 s on 16 vCPUs (AMD EPYC).", "The learned potential PET-MAD, relaxations of the shaken end members, with the choice of their supercell (64 atoms): 49 s on 4 vCPUs (AMD EPYC).", "icet and the learned potential PET-MAD, search for a special quasirandom structure, and its relaxation to start DFT from (64 atoms): 40 s on 4 vCPUs (AMD EPYC).", "Together these used 6.0 vCPU-hours.", "Its runs, timed or not, include those on its pure end members."]}}